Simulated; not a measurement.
{"formula": "ScVO4", "space_group": "I4_1/a", "property": "band gap under pressure", "method": {"name": "r²SCAN, from cells of slightly less and more volume with the shape and atoms relaxed, at 0 K", "program": "dft", "known_error": "In our tests of r²SCAN on nine mostly stiff crystals without moments, the gap's dE/d ln V was on average 1.0 eV from the measured one and its dE/dP 7 meV per GPa, though a soft crystal's error per GPa can be many times that."}, "notes": ["The remaining notes are on the crystal's structure and ground state.", "In our tests on thirteen oxides of pentavalent V, the gap in r²SCAN was from 13% narrower than the measured one to 30% wider, and more often wider."], "caution": "Some of these results are doubtful; see the notes after them.", "values": {"gap_slope_with_pressure_meV_per_GPa": 1.7, "gap_slope_with_log_volume_eV": -0.3, "least_direct_gap_slope_with_log_volume_eV": -0.3, "hydrostatic_bulk_modulus_GPa": 172}, "measured": ["Measured on ScVO4 (zircon, I41/amd): bulk modulus 178 GPa (300 K, high-pressure powder XRD)."], "structure": {"origin_choice": 2, "cell": {"a": 4.851, "c": 10.619}, "sites": [["Sc", "4a", 0, 0.25, 0.125], ["V", "4b", 0, 0.25, 0.625], ["O", "16f", 0.1618, 0.0111, 0.2928]], "relaxed_in": "r²SCAN", "starting_structure": "a guess, made by putting other elements into a known structure and scaling its cell"}, "ground_state": {"method": "r²SCAN", "program": "dft", "energy_above_hull_meV_per_atom": 24, "band_gap_eV": 2.77, "magnetic_order": "none"}, "notes_on_the_results": {"notes": ["With 2% less and more volume (steps of 0.02 in ln V), and the shape and atoms relaxed, the pressure changes by +3.60 and −3.27 GPa, which is a bulk modulus of 172 GPa. Each 1% of volume changes a by 0.25% and c by 0.49%.", "The r²SCAN gap changes by +7 meV when squeezed and by −5 meV when stretched, so dE/d ln V is −0.30 eV and dE/dP is 1.7 meV per GPa.", "The gap stays direct, so the least direct gap has nearly the same slope.", "A slope of under 1 eV in the volume is within the method's error, so even its sign is unsure.", "The remaining notes are on the crystal's structure and ground state.", "The crystal's relaxation began in space group C2/c with 12 atoms in the primitive cell, and ended within 0.03 Å of the higher symmetry of space group I4_1/a.", "The crystal lies 24 meV per atom above another structure of this formula, a measured one (COD 4501809) in space group I4_1/amd."]}, "run_times": {"this_property": ["r²SCAN relaxation in a fixed cell, 5 runs (12 atoms, 288 k-points): from 6 s (1 step) to 12 s (2 steps) on 16 vCPUs (AMD EPYC), summing to 50 s.", "r²SCAN single point with band energies, 3 runs (12 atoms, 75 k-points, bands at 34 k-points): 6 s each on 4 vCPUs (AMD EPYC), summing to 18 s.", "Together these used 15 vCPU-minutes."]}}